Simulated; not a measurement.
{"property": "hyperfine couplings of a paramagnetic defect, as ESR and ENDOR would see them", "host": "rutile TiO₂", "formula": "TiO2", "defect": "Fe on a site of Ti", "symbol": "Fe_Ti", "charge": -1, "spin_S": "5/2", "method": "Every coupling is calculated by DFT, and not measured, in the plane-wave PAW program VASP 6.6.1 (a patched build), with the tensors as in Szász, Hornos, Marsman and Gali (Phys. Rev. B 88, 075202). Each is under its method's name: the screened hybrid HSE06; DD-PBE0, an unscreened hybrid with a share of 1/ε∞ = 0.143 of exact exchange (with ε∞ from r²SCAN in our DFT code); the meta-GGA r²SCAN; or the GGA PBEsol. With less exact exchange a trapped carrier tends to spread further. The cell has 144 sites, on r²SCAN's lattice from our DFT code, with the Γ point alone, a cutoff of 400 eV and the PAW files Fe_pv, O and Ti_sv. The starting structure and the spin came from an earlier search over sites, shapes and spins, in r²SCAN and HSE06 in our DFT code. HSE06 relaxed it at that spin, aiming at forces under 0.05 eV/Å. Each method was then made self-consistent at that one structure and spin, from HSE06's orbitals. The contact term includes VASP's perturbative term for the core's polarisation at Fe, O and Ti, which VASP finds with a GGA's potential in every method. No zero-field splitting is given, since this method can't give one for spins on heavier atoms or on separate anions. The calculation is scalar-relativistic, with no spin–orbit coupling, and so has no g shift and no orbital term. It has no vibrations either. Nuclear spins, moments and abundances are from EasySpin's table, after Stone (IAEA INDC(NDS)-0658 and 0650).", "lab_check": "For transition-metal guests' own nuclei, the method missed its check against 28 measured couplings: HSE06's median error in a coupling's size was 39%, with 8 within 30%. DD-PBE0's was 39%, r²SCAN's 51% and PBEsol's 48%. Even the 16 d³ and d⁵ ions of V to Fe, which have little orbital moment, were all too small in size in HSE06, by 30 to 57%. The 5 d⁷ and d⁸ ions of Co, Ni and Cu, whose orbital term is left out, were all too large, by 15 to 216%. For nuclei other than transition-metal guests' own, the method passed its check against 73 measured couplings of 45 centres: HSE06's median error in a coupling's size was 7%, with 65 within 30%. DD-PBE0's was 7%, r²SCAN's 10% and PBEsol's 19%. HSE06's median error in 16 measured quadrupole couplings' sizes was 8%, and 58 of 71 centres had the point group of their source's model. Signs weren't checked, and many of the measured values were read from abstracts or from others' tables. Another 8 measured centres have no finished calculation.", "known_error": "In tests in HSE06 on a few centres, the largest coupling of the atom with the most spin changed by up to 7% in a cell twice as large (5 centres, in SiC, AlN, Si₃N₄ and HfO₂), by up to 3% with a higher cutoff and finer grids (9 centres), and by under 1% when relaxed further (10). In the first two of those tests, weaker couplings changed by up to 11% and 6%. All of those were at the Γ point. For five more centres in smaller cells of InGaZnO₄, In₂O₃ and ZnO, three of them at a mean-value point, the higher cutoff and finer grids changed none by over 4%. In narrower gaps the spin reaches further, and the errors are larger: for Se⁺ in Si, in PBEsol, 512 sites on a mesh changed the nearest Si's coupling by about 20%, and a weaker one by over a factor of two. Each PAW file was tested on a few small radicals or free ions, against all-electron X2C in PySCF in the same functional, with the coupling's operator by our own code. Each isotope below has VASP's error in a for the worst test with s-like spin, and for the worst with pure p or d spin, whose a comes from polarisation alone, where there was such a test. Those errors are percentages of the all-electron HSE06 value, and a positive one lies on the side away from zero. With p or d spin, much of r²SCAN's and PBEsol's difference from HSE06 in a is this error in the core's treatment, so b and the atoms' spins compare the functionals more fairly. The field gradients weren't tested in that way. Quadrupole couplings of B, Zn, Ga, Ge and In may be somewhat off. Searching 47 defects again, with three times the random moves, found a state that was over 0.1 eV lower at 5 of their 154 stable charges (3%), all in oxides.", "definitions": "Couplings are for H = S·A·I, with the state's whole spin S, and include the sign of the isotope's magnetic moment. The isotropic part a is the contact term. The axial part b is half of the dipolar principal value of largest size, so an axial tensor has a + 2b along its axis and a − b across it. At g = 2, 28.0 MHz splits a line by 1 mT. Vzz is the electric field gradient's principal value of largest size, and η is |Vxx − Vyy|/|Vzz|. In the methods other than HSE06, b and Vzz are from the principal values whose axes lie nearest to HSE06's. An atom's spin is the net spin, in electrons, of all the space that is nearer to it than to any other atom, so a vacancy's is shared among its neighbours. The parts by angular momentum are those within its PAW sphere, which misses much of a diffuse orbital and can take in some of a neighbour's. Places are in Å from the defect's middle. They and the axes are in the Cartesian frame of the primitive cell below. A small v is a vacancy.", "notes": ["Spin lies in the d shell of Fe. Except in high-spin d⁵ and octahedral d³, the missing orbital term can change its couplings by up to a factor of three, or even their sign."], "structure_in_HSE06": {"in_words": "One Fe lies on a 6-fold site of Ti, with 6 O at 2.00 to 2.02 Å.", "atoms_as_element_x_y_z_spin": ["Fe 0.00 0.00 0.00 4.29", "O -0.91 0.91 -1.53 0.11", "O 0.91 -0.92 -1.53 0.11", "O -0.91 0.91 1.53 0.11", "O 0.92 -0.91 1.53 0.11", "O -1.43 -1.43 0.00 0.07", "O 1.43 1.43 0.00 0.07"]}, "spin_on_all_atoms_by_element": {"HSE06": {"Fe": 4.29, "O": 0.62, "Ti": 0.09}, "DD-PBE0": {"Fe": 4.18, "O": 0.69, "Ti": 0.13}, "r²SCAN": {"Fe": 4.15, "O": 0.7, "Ti": 0.15}, "PBEsol": {"Fe": 3.95, "O": 0.82, "Ti": 0.24}}, "isotopes": {"⁵⁷Fe": {"I": "1/2", "γ/2π_MHz/T": 1.379, "natural_abundance_percent": 2.119, "tests_on_radicals": {"with pure d spin": {"all_electron_a_in_HSE06_MHz": -40.0, "VASP's_error_percent": {"HSE06": -3, "r²SCAN": 23, "PBEsol": 2}}}}, "¹⁷O": {"I": "5/2", "γ/2π_MHz/T": -5.774, "Q_barn": -0.0256, "natural_abundance_percent": 0.038, "tests_on_radicals": {"with s-like spin": {"all_electron_a_in_HSE06_MHz": -275, "VASP's_error_percent": {"HSE06": 3, "r²SCAN": 15, "PBEsol": 6}}, "with pure p spin": {"all_electron_a_in_HSE06_MHz": -58.8, "VASP's_error_percent": {"HSE06": 5, "r²SCAN": 69, "PBEsol": 19}}, "VASP's_error_in_b_in_HSE06_percent": 2}}, "⁴⁷Ti": {"I": "5/2", "γ/2π_MHz/T": -2.404, "Q_barn": 0.302, "natural_abundance_percent": 7.44, "tests_on_radicals": {"with pure d spin": {"all_electron_a_in_HSE06_MHz": 54.8, "VASP's_error_percent": {"HSE06": 21, "r²SCAN": -7}}, "with s-like spin": {"all_electron_a_in_HSE06_MHz": -40.1, "VASP's_error_percent": {"HSE06": -18, "r²SCAN": 28, "PBEsol": -20}}, "VASP's_error_in_b_in_HSE06_percent": 6}}}, "about_the_shells": "No symmetry was imposed on the runs. The approximate point group has those of the crystal's operations that keep the nearby atoms within 0.07 Å (0.2 Å in a flexible network, if its bonds match), and the main spins and their couplings within 15%, in HSE06 or on a mesh if one was run. Spins and tensors are averaged over it, since the supercell and its k-point often have less symmetry than the defect. Where they split like nuclei by more than that, the group found is too low. A shell is the nuclei of one element that lie about as far from the defect's middle and whose principal values match within about 5% of the largest, by symmetry or by chance. Its values are their mean, and its place, neighbours and axis are those of one of them. Only the defect's own atoms, those with the most spin and the most strongly coupled are given, and none that lies nearly as close to the defect's image in the next cell. The values are for one frozen structure, whose spin can be gathered on fewer atoms than ESR finds. A real centre that hops or tunnels between like distortions shows their average, and one on another of the host's sites may differ.", "approximate_point_group": "D2h", "shells": [{"nucleus": "⁵⁷Fe", "count": 1, "role": "the defect's own and the one with the most spin in HSE06", "place_Å": "0.00 0.00 0.00", "neighbours": "6 O at 2.00 to 2.02 Å", "spin_on_each_atom": {"HSE06": 4.29, "DD-PBE0": 4.179, "r²SCAN": 4.148, "PBEsol": 3.947}, "spin_in_its_sphere_in_HSE06": {"s": 0.013, "p": 0.017, "d": 4.226}, "isotropic_a_MHz": {"HSE06": -20.6, "DD-PBE0": -18.9, "r²SCAN": -16.5, "PBEsol": -16.0}, "core's_part_of_a_in_HSE06_MHz": -30.0, "axial_b_MHz": {"HSE06": -0.08, "DD-PBE0": -0.08, "r²SCAN": -0.08, "PBEsol": -0.06}, "principal_values_in_HSE06_MHz": [-20.8, -20.6, -20.5], "axis_of_b_in_HSE06": "0.71 -0.71 0.00"}, {"nucleus": "¹⁷O", "count": 2, "place_Å": "-1.43 -1.43 0.00", "from_the_nearest_atom_with_the_most_spin_Å": 2.02, "neighbours": "2 Ti at 1.90 to 1.91 Å and 1 Fe at 2.02 Å", "spin_on_each_atom": {"HSE06": 0.074, "DD-PBE0": 0.08, "r²SCAN": 0.082, "PBEsol": 0.088}, "spin_in_its_sphere_in_HSE06": {"s": 0.007, "p": 0.055}, "isotropic_a_MHz": {"HSE06": -12.0, "DD-PBE0": -11.8, "r²SCAN": -12.8, "PBEsol": -11.1}, "core's_part_of_a_in_HSE06_MHz": 1.73, "axial_b_MHz": {"HSE06": -1.74, "DD-PBE0": -1.63, "r²SCAN": -1.6, "PBEsol": -1.28}, "principal_values_in_HSE06_MHz": [-15.5, -10.7, -9.88], "axis_of_b_in_HSE06": "0.71 0.71 0.00", "quadrupole_coupling_eQVzz/h_MHz": {"HSE06": -2.04, "DD-PBE0": -2.04, "r²SCAN": -1.99, "PBEsol": -2.07}, "η_in_HSE06": 0.74}, {"nucleus": "¹⁷O", "count": 4, "place_Å": "-0.91 0.91 1.53", "from_the_nearest_atom_with_the_most_spin_Å": 2.0, "neighbours": "2 Ti at 1.90 to 1.92 Å and 1 Fe at 2.00 Å", "spin_on_each_atom": {"HSE06": 0.106, "DD-PBE0": 0.116, "r²SCAN": 0.118, "PBEsol": 0.131}, "spin_in_its_sphere_in_HSE06": {"s": 0.007, "p": 0.084}, "isotropic_a_MHz": {"HSE06": -10.8, "DD-PBE0": -10.5, "r²SCAN": -12.2, "PBEsol": -9.67}, "core's_part_of_a_in_HSE06_MHz": 2.81, "axial_b_MHz": {"HSE06": -2.26, "DD-PBE0": -2.17, "r²SCAN": -2.17, "PBEsol": -1.75}, "principal_values_in_HSE06_MHz": [-15.4, -9.15, -7.99], "axis_of_b_in_HSE06": "-0.44 0.44 0.79", "quadrupole_coupling_eQVzz/h_MHz": {"HSE06": 1.89, "DD-PBE0": 1.66, "r²SCAN": 1.58, "PBEsol": 1.26}, "η_in_HSE06": 0.7}, {"nucleus": "⁴⁷Ti", "count": 2, "place_Å": "0.00 -0.01 2.96", "from_the_nearest_atom_with_the_most_spin_Å": 2.96, "neighbours": "6 O at 1.92 to 2.00 Å", "spin_on_each_atom": {"HSE06": -0.001, "DD-PBE0": 0.003, "r²SCAN": 0.003, "PBEsol": 0.01}, "spin_in_its_sphere_in_HSE06": {"s": 0.001, "d": -0.002}, "isotropic_a_MHz": {"HSE06": -0.5, "DD-PBE0": -0.59, "r²SCAN": -0.6, "PBEsol": -0.74}, "core's_part_of_a_in_HSE06_MHz": -0.02, "axial_b_MHz": {"HSE06": -0.17, "DD-PBE0": -0.18, "r²SCAN": -0.18, "PBEsol": -0.19}, "principal_values_in_HSE06_MHz": [-0.84, -0.35, -0.3], "axis_of_b_in_HSE06": "0.00 0.00 1.00", "quadrupole_coupling_eQVzz/h_MHz": {"HSE06": 18.8, "DD-PBE0": 18.2, "r²SCAN": 18.1, "PBEsol": 17.0}, "η_in_HSE06": 0.96}, {"nucleus": "⁴⁷Ti", "count": 4, "place_Å": "-2.24 2.27 1.47", "from_the_nearest_atom_with_the_most_spin_Å": 3.51, "neighbours": "6 O at 1.90 to 2.05 Å", "spin_on_each_atom": {"HSE06": 0.011, "DD-PBE0": 0.015, "r²SCAN": 0.016, "PBEsol": 0.024}, "spin_in_its_sphere_in_HSE06": {"s": 0.001, "p": 0.001, "d": 0.011}, "isotropic_a_MHz": {"HSE06": -0.4, "DD-PBE0": -0.44, "r²SCAN": -0.54, "PBEsol": -0.46}, "core's_part_of_a_in_HSE06_MHz": 0.12, "axial_b_MHz": {"HSE06": -0.14, "DD-PBE0": -0.14, "r²SCAN": -0.15, "PBEsol": -0.17}, "principal_values_in_HSE06_MHz": [-0.67, -0.32, -0.22], "axis_of_b_in_HSE06": "0.70 -0.70 -0.17", "quadrupole_coupling_eQVzz/h_MHz": {"HSE06": -14.8, "DD-PBE0": -14.2, "r²SCAN": -14.2, "PBEsol": -12.7}, "η_in_HSE06": 0.24}, {"nucleus": "¹⁷O", "count": 2, "place_Å": "-3.20 -3.20 0.00", "from_the_nearest_atom_with_the_most_spin_Å": 4.52, "neighbours": "3 Ti at 1.95 to 1.98 Å", "spin_on_each_atom": {"HSE06": 0.003, "DD-PBE0": 0.003, "r²SCAN": 0.004, "PBEsol": 0.005}, "spin_in_its_sphere_in_HSE06": {"p": 0.001}, "isotropic_a_MHz": {"HSE06": -0.23, "DD-PBE0": -0.26, "r²SCAN": -0.32, "PBEsol": -0.3}, "core's_part_of_a_in_HSE06_MHz": 0.02, "axial_b_MHz": {"HSE06": -0.17, "DD-PBE0": -0.18, "r²SCAN": -0.19, "PBEsol": -0.2}, "principal_values_in_HSE06_MHz": [-0.58, -0.08, -0.04], "axis_of_b_in_HSE06": "0.71 0.71 0.00", "quadrupole_coupling_eQVzz/h_MHz": {"HSE06": 1.65, "DD-PBE0": 1.4, "r²SCAN": 1.3, "PBEsol": 0.96}, "η_in_HSE06": 0.77}], "agreement_between_methods": {"about": "Each is against HSE06. The overlap is 1 − Σ|s − s′|/Σ(|s| + |s′|) over all atoms, and is 1 where their spins are the same. The counts and the mean are over the shells above that have a principal value of 5 MHz or more in HSE06, and the mean is of the changes' sizes, in the principal value whose axis lies nearest to that of HSE06's largest.", "DD-PBE0": {"overlap_of_the_atoms'_spins": 0.98, "shells_with_the_same_sign_of_a": "3 of 3", "same_strongest_shell": true, "mean_change_in_the_largest_principal_value_percent": 5}, "r²SCAN": {"overlap_of_the_atoms'_spins": 0.97, "shells_with_the_same_sign_of_a": "3 of 3", "same_strongest_shell": true, "mean_change_in_the_largest_principal_value_percent": 10}, "PBEsol": {"overlap_of_the_atoms'_spins": 0.93, "shells_with_the_same_sign_of_a": "3 of 3", "same_strongest_shell": true, "mean_change_in_the_largest_principal_value_percent": 16}}, "host_crystal": {"space_group": "P4_2/mnm", "primitive_cell_Å": ["0.0000 0.0000 2.9532", "4.5962 0.0000 0.0000", "0.0000 4.5962 0.0000"], "supercell_matrix": [[3, 0, 2], [-3, 2, 0], [-3, 0, 2]], "nearest_image_Å": 12.8}, "run_times": ["a rough start in PBEsol or PBEsol+U, an HSE06 relaxation, and the couplings in HSE06 and then in the three other methods, in VASP (144 atoms): 31,136 s on 16 vCPUs (Intel Xeon)."]}